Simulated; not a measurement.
{"formula": "SrMg2Ir2B", "space_group": "P4/mmm", "property": "plasma frequency and Fermi velocity", "method": {"name": "r²SCAN", "program": "The DFT code and BoltzTraP2 26.3.1", "known_error": "In our tests on 28 metals, its plasma frequencies missed the measured ones by 13% in the median and were mostly too high, most of all in the magnets Fe and FeSn, at 1.7 and 2.6 times the measured."}, "notes": ["BoltzTraP2 interpolated the bands from 432 irreducible k-points. The sums over the Fermi surface are at 300 K, without spin–orbit coupling. The plasma frequency is Drude's, unscreened. All electrons are taken to have one mean free path λ, which isn't calculated. Correlations that make electrons heavier are left out."], "structure": {"cell": {"a": 4.22, "c": 6.281}, "sites": [["Sr", "1a", 0, 0, 0], ["Mg", "2h", 0.5, 0.5, 0.2492], ["Ir", "2e", 0, 0.5, 0.5], ["B", "1b", 0, 0, 0.5]], "relaxed_in": "r²SCAN", "starting_structure": "a calculated one from the Alexandria database"}, "values": {"plasma_frequency_eV": 3.77, "rms_fermi_velocity_1e5_m_per_s": 4.44, "resistivity_times_mean_free_path_1e-16_ohm_m2": 18.2, "lowest_plasma_frequency_eV": 3.67, "highest_plasma_frequency_eV": 3.98, "resistivity_times_mean_free_path_along_best_axis_1e-16_ohm_m2": 17.8, "resistivity_times_mean_free_path_along_worst_axis_1e-16_ohm_m2": 18.3}, "ground_state": {"method": "r²SCAN", "program": "dft", "energy_above_hull_meV_per_atom": 85, "magnetic_order": "none"}, "notes_on_the_results": {"notes": ["The plasma frequency is 3.67 eV in the ab plane and 3.98 along c, with a root mean square of 3.77. On their own k-mesh, these sums have 0.51 states per eV and atom at the Fermi level.", "The resistivity times λ is 18.3 × 10⁻¹⁶ Ω m² in the ab plane and 17.8 along c, with a harmonic mean of 18.2."]}, "run_times": {"this_property": ["r²SCAN single point with band energies, 2 runs (6 atoms, 392 k-points): 10 s (bands at 75 k-points) and 14 s (bands at 180 k-points) on 4 vCPUs (AMD EPYC).", "r²SCAN single point with band energies, 3 runs (6 atoms, 392 k-points): from 7 s (bands at 320 k-points) to 9 s (bands at 432 k-points) on 16 vCPUs (AMD EPYC), summing to 23 s.", "BoltzTraP2, band interpolation and Boltzmann transport, 3 runs (6 atoms, 3 bands): from 5 s (180 irreducible k-points) to 6 s (432 irreducible k-points) on 4 vCPUs (AMD EPYC), summing to 17 s.", "Together these used 8.9 vCPU-minutes."]}}